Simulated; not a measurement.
{"what": "the O 1s and Hf 4f XPS lines at a defect", "defect": "interstitial H", "place": "5.4 Å into the amorphous HfO₂ from interface 2, monolayer MoS₂ over amorphous HfO₂", "stack": "amorphous HfO₂ on monolayer MoS₂", "model": "The clean cell has 198 atoms and is 12.7 × 11.0 Å in the plane. It repeats 6 Å of monolayer MoS₂ and 13 Å of amorphous HfO₂, with no vacuum. The periodic stack alternates unstrained monolayer MoS₂ with amorphous HfO₂, whose outermost O atoms are 11 Å apart, across van der Waals gaps. One S atom has a weak bond of 2.9 Å to an exposed Hf. The oxide's faces have 2.9 hydroxyl groups per nm². The oxide was melted and quenched alone, between flat walls, on the learned potential NEP89, and then annealed on the learned potential PET-MAD, while a restraint kept the film from polarising along the normal. This one was chosen from 8 that r²SCAN+rVV10 relaxed, by their energies, gaps, built-in fields and odd coordinations. r²SCAN+rVV10 aged it by keeping whichever of 252 local disturbances lowered it without ordering the glass further, and relaxed its atoms and its period. It is one model of many possible local structures.", "method": "XPS binding energies by ΔSCF in VASP 6.6.1, with plane waves to 420 eV and PAW potentials, in the screened hybrid HSE06, the meta-GGA r²SCAN and the GGA PBEsol, each self-consistent. A binding energy is the total energy with one core electron taken from one atom, less the ground state's, with the atoms held. The valence electrons relax about the hole. The hole is spherical and has no spin, and the other core electrons are frozen, so there are no multiplets, spin–orbit splittings, satellites or widths. The structures were relaxed beforehand in our DFT code's HSE06 with D3(BJ). The runs have the one k-point (¼, ¼, ¼). The electron leaves the cell, and the hole's periodic images are removed by this study's own solution of Komsa and Pasquarello's model, with the layers' calculated optical permittivities. That leaves a lone hole at its nearest interface, with the thick layer on each side going on for ever, and with any layer of under 8.5 Å between them as it is. No layer has free carriers. That model has 0.9 Å of vacuum on each side of the monolayer, which best fitted the calculated potential about holes in such stacks. The defect has the lowest form that a search found near its site, from starts that were built by rule or proposed by learned potentials. It's named as it was built, and its bonds show what it became. Only a few of the added and near atoms have a hole. Most near ones were picked for a bond to an added atom or for the largest change of their potential in our DFT code, so they aren't typical. Each charge has the spin that a search for lower electronic states found in our DFT code, and keeps it with the hole. Of the charges that stayed at the defect, those given are up to three that HSE06 has lowest as the Fermi level crosses the gap of monolayer MoS₂, with the one at its top, and the neutral one of a bare O vacancy. None under −4 was tried, and those over +4 only for some impurities and added protons. The defect's own images are removed by that model too, with static permittivities, and its cell is lined up with the clean stack at the far atoms. The PAW files are H, Hf_sv_GW, Mo_sv, O and S_GW. VASP's warning from BRMIX comes once, as a charged cell's run starts from neutral atoms' densities, and is harmless there. Where mixing didn't settle, a run went on by direct minimisation, and any error from FEXCP is that first try's.", "known_errors": "Against measurements, this study's HSE06 values (r²SCAN's at metals) were off on average by 0.32 eV (28.4%) in 55 shifts of atoms at interfaces or defects (with the right sign in 50 of the 51 of 0.3 eV or more), 0.33 eV (12.1%) in 16 shifts between layers (with the right sign in 16 of the 16 of 0.3 eV or more) and 0.42 eV (42% of a typical shift of 1 eV) in 38 lines counted from another element's or from a metal's Fermi level. Our marks are 25% with nine right signs in ten for each of the first two groups, and 0.5 eV for the third. By those, the first misses. Without GeO₂'s values, whose miss led us to change Ge's PAW file, the first group was 0.29 eV (26.6%) off, and the first misses. 49 more measured values have no calculated one. A measured peak's assignment to a bonding is itself often inferred, and some were measured on another shell, as Ga's and Ge's 3d. Of the shifts in the first two groups, O's 12 were 0.50 eV (32.1%) off. As a test of the frozen core, HSE06's shifts between gas molecules were set against all-electron ΔSCF in PySCF: O 1s was, on average over 15 shifts, 0.02 eV (1%) off; Hf 4f was, on average over 3 shifts, 0.29 eV (21%) too large. In r²SCAN, a cell of twice the area moved six shifts in three clean stacks by up to 0.04 eV (4% of a shift of 1 eV), and a 4 × 4 mesh of k-points by up to 0.01. A shift between two layers includes this model's interface dipole. Its error can only be judged from the band offsets, which have the functional's own error too. Over this study's defects the size checks average 0.02, 0.03 and 0.07 eV at charges 0, ±1 and ±2 (about 9, 3 and 6% of the initial-state changes), though far-reaching forms have none. At ±3 and ±4, where few have one, the correction for the defect's images averages 0.4 eV (25%). No higher charge has one, so those are the least sure. ", "conventions": "A shift is positive where the binding energy is higher, and counts from a layer's mean line in the clean stack: O 1s and Hf 4f from that of the amorphous HfO₂. A mean line is that of the layer's regular inner atoms, with their mean initial state and the mean screening of up to three of them. A shift's initial-state part is that of the core's Kohn–Sham level in the ground state, and its final-state part is the rest, which comes from how the hole is screened. Each binding energy is calculated as a difference from the same line in a gas, and put on an absolute scale by the measured O 1s at 539.9 eV in H₂O (as given in Huang, J. Chem. Theory Comput., 20, 7990, 2024). A shift uses no measured value. The valence edge of monolayer MoS₂ is the lone sheet's, at the layer's middle in the clean stack, in each functional's own bands, and a crystal's includes spin–orbit coupling. Its distance from this cell's last filled level is our DFT code's, with r²SCAN's for PBEsol. A measurement from the Fermi level is higher by that level's height over the edge. An IAO charge is an atom's charge in our DFT code's intrinsic atomic orbitals, in HSE06, without the hole. Atoms keep their numbers in the clean stack. A depth counts from the plane that divides two layers, which an interface's own atoms can lie on either side of. Interface 1 is monolayer MoS₂ under amorphous HfO₂. Interface 2 is monolayer MoS₂ over amorphous HfO₂. Added atoms follow the last. A change is an atom's binding energy with the defect, less its own in the clean stack. Places in Å count from the defect's centre, with z across the layers. A size check is what a cell of twice the area, relaxed again, would add to a line's initial-state part, going by the potential at that atom in our DFT code's HSE06. The values don't include it.", "mean_lines_of_the_clean_stack": [{"line": "Hf 4f", "layer": "amorphous HfO₂", "inner_atoms": 26, "of_which_a_hole_counts_in_the_mean": 3, "shift_eV": "the zero", "Hf 4f binding energy from the valence edge of monolayer MoS₂, less that of gaseous HfF₄ from the vacuum, eV": {"HSE06": -10.77, "r²SCAN": -10.34, "PBEsol": -10.14}, "standard_deviation_of_their_initial_state_shifts_in_PBEsol_eV": 0.25, "slope_of_the_layer's_initial_state_shifts_along_z_in_PBEsol_eV_per_nm": 0.07, "part of the line that is screening by the other layers, in the continuum model, eV": 0.0}, {"line": "O 1s", "layer": "amorphous HfO₂", "inner_atoms": 63, "of_which_a_hole_counts_in_the_mean": 3, "shift_eV": "the zero", "O 1s binding energy from the valence edge of monolayer MoS₂, eV": {"HSE06": 528.33, "r²SCAN": 528.68, "PBEsol": 529.02}, "standard_deviation_of_their_initial_state_shifts_in_PBEsol_eV": 0.26, "slope_of_the_layer's_initial_state_shifts_along_z_in_PBEsol_eV_per_nm": 0.07, "part of the line that is screening by the other layers, in the continuum model, eV": 0.0}], "the_same_atoms_in_the_clean_stack": [{"atom": "O119", "place": "4.9 Å into the amorphous HfO₂ from interface 2", "bonds_angstrom": {"Hf66": 2.094, "Hf55": 2.098, "Hf91": 2.163}, "bond_angles_degrees": [97, 102, 155], "iao_charge": -0.79, "O 1s shift, eV": {"HSE06": -0.5, "r²SCAN": -0.48, "PBEsol": -0.46}, "parts_of_PBEsol's_shift_eV": {"initial_state": -0.35, "final_state": -0.11}}, {"atom": "Hf66", "place": "2.9 Å into the amorphous HfO₂ from interface 2", "bonds_angstrom": {"O135": 2.068, "O119": 2.094, "O146": 2.104, "O149": 2.107, "O154": 2.147, "O133": 2.196, "O184": 2.298}, "iao_charge": 1.5, "Hf 4f shift, eV": {"HSE06": -0.33, "r²SCAN": -0.32, "PBEsol": -0.3}, "parts_of_PBEsol's_shift_eV": {"initial_state": -0.28, "final_state": -0.02}}], "with_the_defect": [{"charge": "+1", "net_spin_moment_mu_B": 0, "Fermi levels at which our DFT code's HSE06 has it lowest of the charges that stayed at the defect, in eV over the valence edge of monolayer MoS₂ where that layer comes nearest, in a gap of 2.12 eV": [0.0, 2.12], "place": "5.4 Å into the amorphous HfO₂ from interface 2", "new_bonds_angstrom": {"O119–H199": 0.99}, "atoms_with_a_hole": [{"atom": "O119", "which": "bonded to the added H", "place": "5.0 Å into the amorphous HfO₂ from interface 2", "bonds_angstrom": {"H199": 0.995, "Hf55": 2.266, "Hf66": 2.268, "Hf91": 2.285}, "iao_charge": -0.77, "O 1s shift, eV": {"HSE06": 1.66, "r²SCAN": 1.65, "PBEsol": 1.5}, "parts_of_PBEsol's_shift_eV": {"initial_state": 0.97, "final_state": 0.53}, "change_eV": {"HSE06": 2.16, "r²SCAN": 2.14, "PBEsol": 1.96}, "parts_of_PBEsol's_change_eV": {"initial_state": 1.32, "final_state": 0.64}, "size_check_eV": -0.01}, {"atom": "Hf66", "which": "3.0 Å from the defect's centre", "place": "2.9 Å into the amorphous HfO₂ from interface 2", "bonds_angstrom": {"O149": 2.056, "O135": 2.073, "O146": 2.105, "O154": 2.121, "O133": 2.191, "O184": 2.211, "O119": 2.268}, "iao_charge": 1.52, "Hf 4f shift, eV": {"HSE06": 0.13, "r²SCAN": 0.11, "PBEsol": 0.09}, "parts_of_PBEsol's_shift_eV": {"initial_state": 0.11, "final_state": -0.02}, "change_eV": {"HSE06": 0.46, "r²SCAN": 0.43, "PBEsol": 0.39}, "parts_of_PBEsol's_change_eV": {"initial_state": 0.39, "final_state": 0.0}, "size_check_eV": 0.01}], "near_atoms_angstrom": {"H199": [0.0, 0.0, 0.0], "O119": [-0.92, 0.0, 0.37], "O130": [1.42, -0.08, -0.96], "O145": [-0.94, -1.38, -1.76], "Hf55": [-1.34, -2.22, 0.14], "O106": [0.63, -2.48, 0.61], "Hf91": [-1.63, 2.12, -0.11], "O133": [-0.66, 2.02, 1.87], "O185": [1.88, 1.93, 0.91], "Hf86": [1.07, -1.39, -2.37], "O108": [-1.14, 1.74, -2.11], "Hf66": [-1.61, 0.16, 2.52], "Hf72": [2.99, 0.31, 0.22], "O154": [0.43, -0.05, 3.06], "O135": [-1.29, -1.88, 2.36], "O184": [-3.04, 1.03, 1.07], "O115": [2.81, -1.26, 1.44]}, "PBEsol's initial-state changes of the near atoms' lines, with no hole, eV": {"O119 1s": 1.32, "O130 1s": 0.33, "O145 1s": 0.2, "Hf55 4f": 0.31, "O106 1s": 0.18, "Hf91 4f": 0.18, "O133 1s": 0.14, "O185 1s": 0.12, "Hf86 4f": 0.3, "O108 1s": 0.18, "Hf66 4f": 0.39, "Hf72 4f": 0.22, "O154 1s": 0.22, "O135 1s": 0.18, "O184 1s": 0.4, "O115 1s": 0.16}}], "agreement_of_the_functionals_on_the_changes": {"margin": 0.1, "all methods": {"on_each_atom's_sign": {"agree": 2, "disagree": 0}, "on_each_pair's_order": {"agree": 1, "disagree": 0}}, "r²SCAN against HSE06": {"on_each_atom's_sign": {"agree": 2, "disagree": 0}, "on_each_pair's_order": {"agree": 1, "disagree": 0}, "mean_difference": -0.025, "mean_absolute_difference_as_percent_of_the_mean_size": 1.9, "mean_absolute_difference_in_changes_between_atoms_as_percent_of_their_mean_size": 0.6}, "PBEsol against HSE06": {"on_each_atom's_sign": {"agree": 2, "disagree": 0}, "on_each_pair's_order": {"agree": 1, "disagree": 0}, "mean_difference": -0.135, "mean_absolute_difference_as_percent_of_the_mean_size": 10.3, "mean_absolute_difference_in_changes_between_atoms_as_percent_of_their_mean_size": 7.6}}, "median minutes for one hole on 32 CPUs, with each functional starting from the last one's orbitals": {"PBEsol": 3.4, "r²SCAN": 4.7, "HSE06": 29.7}, "run_times": ["single points of the ground state in VASP, in PBEsol, then r²SCAN, then HSE06, 2 runs (198 to 199 atoms): 1,819 to 3,165 s each on 32 vCPUs (AMD EPYC).", "single points with a core hole in VASP, in PBEsol, then r²SCAN, then HSE06, 10 runs (198 to 199 atoms): 1,700 to 3,762 s each on 32 vCPUs (AMD EPYC, Intel Xeon)."]}